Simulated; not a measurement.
{"formula": "Ba2Ca2Mg", "space_group": "I4/mmm", "property": "orbital make-up of the electronic states", "method": {"name": "r²SCAN, with Löwdin's projections of the states", "program": "our DFT code", "known_error": "In our tests on 61 crystals, our DFT code and VASP agreed within 0.05 eV on a centre and 1 point on a share nine times in ten, but another choice of orbitals often changes a share by 10 to 60% of itself, and typically moves a centre by 0.1 eV, or by 0.3 for an early metal's d and 0.7 for a metal's p."}, "notes": ["Our DFT code projects the states on free atoms' orbitals, made orthogonal by Löwdin's method, and our own script averages over energy, so counts and shares are approximate.", "A shell's centre is the mean energy of the middle 80% of its filled states, over all its element's atoms, and its marks are the means around their 10% and 90% points. Its count includes its share of the bonds, so a formally empty shell has one too.", "Energies are from the Fermi level, and states are counted down to −17 eV. A shell may have gaps between its marks, so its centre is a mean and needn't be a level. Weight in a distant band can pull a mark far out, and the centre too.", "Densities of states are of both spins, and are converged to about 5%, except beside narrow peaks and in dips. Those at the Fermi level are averaged over about 0.1 eV, so beside a steep edge they take in its tail.", "The rest of the states lies in shells that aren't named, such as most elements' outer s, or in no orbital, as between the atoms. Most metals' empty p shells aren't projected on, so their neighbours' counts and shares take in part of that weight.", "The empty d shells of Ba and Ca are projected on for the shares, and not for the counts.", "The d shells of Ba and Ca are wide enough to take in part of the neighbours' states, so their weight at the Fermi level can be too high.", "These states are calculated without spin–orbit coupling, which would split Ba 5p."], "structure": {"cell": {"a": 4.372, "c": 24.726}, "sites": [["Ba", "4e", 0, 0, 0.4144], ["Ca", "4e", 0, 0, 0.2034], ["Mg", "2a", 0, 0, 0]], "relaxed_in": "r²SCAN", "starting_structure": "a calculated one from the Alexandria database"}, "values": {"filled_shells": {"Ba 5p": {"electrons_per_atom": 6.0, "centre_eV": -14.38, "lower_mark_eV": -14.5, "upper_mark_eV": -14.2}}, "states_at_the_fermi_level_per_eV_per_atom": 0.83, "mean_states_per_eV_per_atom_in_ranges_from_the_fermi_level": {"−1.5 to 0 eV": 0.81, "−0.3 to 0 eV": 1.13, "0 to 0.3 eV": 1.39, "0 to 1.5 eV": 1.4}, "shares_at_the_fermi_level_percent": {"Ba 5d": 49, "Ca 3d": 26, "the rest": 25}, "states_at_the_fermi_level_per_eV_per_atom_of_its_element": {"Ba 5d": 1.02, "Ca 3d": 0.53}}, "ground_state": {"method": "r²SCAN", "program": "our DFT code", "energy_above_hull_meV_per_atom": 32, "magnetic_order": "none"}, "notes_on_the_results": {"notes": ["Within 1.5 eV of the Fermi level the density of states, per eV and atom and averaged over about 0.1 eV, is highest (1.80) at +0.25 eV. Within 1.5 eV of the Fermi level it is lowest (0.31) at the lower end of that range."]}, "run_times": {"this_property": ["Our DFT code, r²SCAN single point with density of states, 2 runs (5 atoms, 8×8×8 k-mesh, 15×15×15 k-mesh for the density of states): 13 to 15 s each on 16 vCPUs (AMD EPYC).", "Of these, the runs added for the analysis of the shells (methods run: r²SCAN) used 3.5 vCPU-minutes.", "Of these, the runs added for the analysis of the Fermi level (methods run: r²SCAN) used 4.0 vCPU-minutes.", "A calculation may also rest on runs that weren't added for it."]}}